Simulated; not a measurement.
{"formula": "Ag4AlSn", "space_group": "P4/mmm", "property": "Mössbauer parameters", "of": {"nucleus": "119Sn"}, "method": {"name": "r²SCAN", "program": "dft", "known_error": "In our tests its isomer shifts missed 27 measured ones by 0.12 mm/s on average, and its splittings were typically a quarter off, and too large for tin(II)."}, "notes": ["The parameters are for atoms at rest. Velocities are for the γ ray of 23.87 keV. The splitting has the sign of eQVzz, for the excited level's tabulated quadrupole moment Q of −132 mb (Stone, IAEA, INDC(NDS)-0833, 2021).", "The isomer shift is against CaSnO₃ or SnO₂, from the density at the nucleus by a straight line that is fitted to the measured shifts of 27 sites. How well it ranks similar crystals hasn't been tested.", "Spin–orbit coupling is left out, which can move the gradients at and beside Sn. In our tests it moved some heavy elements' by next to nothing, and Bi's in Bi₂Se₃ by over half.", "The remaining notes are on the crystal's structure and ground state.", "r²SCAN puts grey tin, the reference for Sn, about 0.1 eV per atom too far below white tin, the metal (against the real difference in Mehl et al., arXiv:2010.07168). So a metal's formation energy can be about 0.1 eV too high for each Sn atom, as our fit to measured intermetallics also finds, with a wide scatter. That changes its energy above the hull only where elemental Sn is a competing phase."], "structure": {"cell": {"a": 3.172, "c": 10.86}, "sites": [["Ag", "2g", 0, 0, 0.3076], ["Ag", "2h", 0.5, 0.5, 0.14], ["Al", "1a", 0, 0, 0], ["Sn", "1d", 0.5, 0.5, 0.5]], "relaxed_in": "r²SCAN", "starting_structure": "a calculated one from the Alexandria database"}, "values": {"sites": {"Sn": {"isomer_shift_mm_per_s": 2.51, "quadrupole_splitting_mm_per_s": 0.26, "Vzz_1e21_V_per_m2": -3.14, "asymmetry": 0, "Vzz_axis": "along c"}}}, "ground_state": {"method": "r²SCAN", "program": "dft", "energy_above_hull_meV_per_atom": 92, "magnetic_order": "none"}, "notes_on_the_results": {"notes": ["At Sn, a coarser mesh of k-points changes the quadrupole splitting by 0.06 mm/s.", "By Löwdin's projections, Sn's valence shell holds 1.66 s and 2.91 p electrons, of which the p orbital along the axis of Vzz holds 1.11 electrons, and the two across it 0.90 each on average. These counts move charge from anions to cations, so they compare only between sites with like neighbours, and to about 0.03 electron. In our tests such counts followed large changes of a gradient, but not always those of about 10%. In a few test crystals an s electron was worth about +3.6 mm/s of shift, and a p electron −0.4."]}, "run_times": {"this_property": ["r²SCAN single point with electric field gradients (6 atoms, 3,610 k-points): 11 s on 16 vCPUs (AMD EPYC).", "r²SCAN single point with electric field gradients (6 atoms, 1,568 k-points): 17 s on 4 vCPUs (AMD EPYC).", "r²SCAN single point (6 atoms, 768 k-points): 15 s on 4 vCPUs (AMD EPYC).", "Together these used 5.1 vCPU-minutes."]}}